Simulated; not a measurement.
{"material": "Pm-3n Nb₃Pt(100) on Pm-3m AuZn(100)", "family": "joints between two conductors", "design": {"substrate": "AuZn", "film": "Nb3Pt", "fit": 1}, "method": "One abrupt interface between two stoichiometric slabs in vacuum, at 0 K, with the film strained to the substrate. Indices are on the axes of each space group's standard setting. Each crystal was relaxed beforehand in r²SCAN+rVV10 in VASP. The learned potential PET-MAD ranked its faces and endings, and with D3 chose the arrangement, and but for magnetic metals and some other magnets set the film's thinning and inner displacements and each slab's far face, which DFT holds as they are. r²SCAN+rVV10 in our DFT code (PAW, 480 eV, dipole correction) relaxed up to 6 Å on each side of the interface, and the same atoms of each slab alone, for up to three pairs of endings. The values are those of the pair with the highest work of separation less the cost of its two cuts, which is the potential's less what the bare slabs gain in DFT.", "check_against_measurements": {"summary": "The works were compared with published values for 30 pairs. The 6 pairs of solid elements, whose values rest on estimated surface energies, were 0.27 J/m² off (root mean square), but the 24 of a metal on a carbide, nitride or boride, mostly measured as liquid drops and then raised by 28% (the median by which the solid metals' calculated surface energies exceed their liquids' measured surface tensions), were 1.3 J/m² too high on average, and their differences hardly beat predicting none (1.15 against 1.26 J/m²). The work functions of 41 faces, nearly all of elements, were 0.31 eV off, and 0.11 eV too low on average. Works between other compounds, and the distance, are unchecked. About a fifth of the library was added after this comparison: most of its magnets, ordered alloys and semimetals, every crystal of over 24 atoms, and those with Pr, Nd or a noble gas.", "properties": {"work of separation": {"bar": "missed, with an error in a change of 1.18 J/m², against a bar of 0.45 and 1.44 for predicting no change", "least_change_taken_as_resolved": "1.45 J/m²"}, "contact potential": {"bar": "missed, with an error in a change of 0.41 eV, against a bar of 0.30 and 0.82 for predicting no change", "least_change_taken_as_resolved": "0.45 eV"}}}, "warnings": ["Nothing tests how far the two crystals would react in time, or whether this interface could be grown. Other faces, endings or oxygen contents can give very different values."], "caution": "Some of these results are doubtful; see the notes after them.", "substrate": {"formula": "AuZn", "space_group": "Pm-3m", "lattice_lengths_A": [3.14, 3.14, 3.14], "face": "(100)", "cells_in_the_ending": 1, "outer_planes_before_relaxing": "Zn, Au at 1.6 Å", "on_the_relaxed_bare_face": "each element's outermost atom lies at a depth of 0.0 Å for Zn and 0.8 Å for Au", "bare_work_function_eV": 4.3}, "film": {"formula": "Nb3Pt", "space_group": "Pm-3n", "lattice_lengths_A": [5.159, 5.159, 5.159], "face": "(100)", "cells_in_the_ending": 1, "outer_planes_before_relaxing": "Nb, Nb₂Pt at 1.3 Å, Nb at 2.6 Å", "on_the_relaxed_bare_face": "each element's outermost atom lies at a depth of 0.0 Å for Nb and 1.1 Å for Pt", "note": "The lattice lengths are the unstrained crystal's, and the bare levels the strained film's.", "bare_work_function_eV": 3.66}, "fit": "2 cells of Nb₃Pt(100) on 5 of AuZn(100), with [01-1] along [012], in 49.3 Å² and 80 atoms; the film is strained by −3.8% and −3.8% in the plane and +3.1% along its normal", "values": {"work_of_separation_J_per_m2": 3.68, "shortest_distance_across_A": 2.68, "contact_potential_eV": -0.65}, "standard_errors": {"contact_potential_eV": 0.45, "shortest_distance_across_A": 0.05}, "definitions": {"work_of_separation_J_per_m2": "The energy to part the interface into two relaxed slabs, with the film still strained.", "shortest_distance_across_A": "The shortest distance between an atom of the substrate and one of the film.", "contact_potential_eV": "The film's work function less the substrate's, on the bare faces that join.", "standard_errors": "Rough allowances for tied endings, a field in a slab, charge in r²SCAN's bands or a semimetal's gap on the k-mesh. They aren't statistical, and leave out the method's own error."}, "search": ["the learned potential PET-MAD, with D3's dispersion, relaxed 32 placings of 4 pairs of endings, and has a work of separation of 4.11 J/m² for this one", "AuZn ends, before relaxing and in one cell of its face, in Zn, Au at 1.6 Å", "Nb₃Pt ends, before relaxing and in one cell of its face, in Nb, Nb₂Pt at 1.3 Å, Nb at 2.6 Å"], "other_endings": ["in the same DFT with Nb₃Pt ending in Nb₂Pt, Nb at 1.3 Å, Nb₂Pt at 2.6 Å, which ranks 0.01 J/m² behind: contact potential +0.26 eV and work of separation 3.67 J/m², with a bare work function of 4.56 eV for Nb₃Pt and Pt–Zn nearest across (its joined cell's furthest atom, of Zn, moved 1.68 Å; less sure, for a rearranged joined cell and a slab that may have changed form)", "in the same DFT with AuZn ending in Au, Zn at 1.6 Å, which ranks 0.35 J/m² behind: contact potential −1.33 eV and work of separation 3.44 J/m², with a bare work function of 4.99 eV for AuZn and Nb–Zn nearest across (its joined cell's furthest atom, of Au, moved 1.57 Å; less sure, for a rearranged joined cell)", "another pair of endings ties with the first, in this ranking or in the potential's alone, so its values could have come first"], "bonding": "shortest distance across 2.68 Å (Pt–Zn, the film's atom first); contacts within 1.17 times their covalent radii and 0.7 Å of both atoms' shortest: Pt–Zn 6.1 per nm² at 2.68–2.74 Å, Nb–Zn 40.6 per nm² at 2.73–2.95 Å, Nb–Au 12.2 per nm² at 2.78–3.06 Å, Pt–Au 2.0 per nm² at 2.96 Å", "structure": {"cell_A": [[3.14, 6.28, 0.0], [-6.28, 3.14, 0.0], [0.0, 0.0, 38.4]], "symbols": "Au Zn Au Zn Au Zn Au Zn Au Zn Au Zn Au Zn Au Zn Au Zn Au Zn Au Zn Au Zn Au Zn Au Zn Au Zn Au Zn Au Zn Au Zn Au Zn Au Zn Nb Nb Pt Nb Nb Nb Pt Nb Nb Nb Pt Nb Nb Nb Pt Nb Nb Nb Pt Nb Nb Nb Pt Nb Nb Nb Pt Nb Nb Nb Pt Nb Nb Nb Pt Nb Nb Nb Pt Nb", "substrate_atoms": 40, "positions_from_the_learned_potential_A": [[-3.14, 3.14, 7.26], [-1.57, 4.71, 8.67], [-3.14, 3.14, 10.32], [-1.57, 4.71, 11.87], [-3.0, 3.12, 13.48], [-1.5, 4.17, 15.36], [-3.54, 2.88, 16.59], [-1.44, 2.86, 18.14], [-3.14, 6.28, 7.26], [-1.57, 7.85, 8.67], [-3.14, 6.28, 10.32], [-1.57, 7.85, 11.87], [-3.17, 6.23, 13.33], [-1.65, 7.9, 14.74], [-2.92, 6.12, 16.16], [-1.05, 5.55, 18.44], [3.14, 6.28, 7.26], [-4.71, 4.71, 8.67], [-6.28, 3.14, 10.32], [-4.71, 4.71, 11.87], [-0.05, 0.13, 13.41], [-4.7, 4.58, 14.98], [-5.76, 4.01, 18.16], [-3.37, 4.82, 18.44], [-0.0, 3.14, 7.26], [1.57, 4.71, 8.67], [0.0, 3.14, 10.32], [1.57, 4.71, 11.87], [0.01, 3.13, 13.54], [1.75, 4.86, 14.92], [0.62, 3.36, 16.65], [-3.05, 7.65, 18.14], [-0.0, 6.28, 7.26], [-1.57, 1.57, 8.67], [0.0, 6.28, 10.32], [-1.57, 1.57, 11.87], [-0.01, 6.25, 13.37], [-1.02, 1.39, 15.66], [-0.03, 6.33, 16.19], [1.28, 6.36, 18.42], [-2.59, 6.43, 31.14], [-1.79, 4.0, 31.14], [0.17, 5.99, 31.1], [-3.75, 2.07, 30.05], [-1.0, 5.61, 28.58], [1.35, 6.39, 28.58], [-2.97, 7.57, 28.57], [-3.75, 2.07, 27.32], [-2.58, 6.4, 25.97], [-1.78, 4.03, 25.97], [0.17, 6.0, 25.98], [-3.75, 2.07, 24.66], [-1.0, 5.61, 23.34], [1.34, 6.39, 23.31], [-2.96, 7.58, 23.32], [-3.75, 2.06, 22.02], [-2.59, 6.41, 20.71], [-1.79, 4.02, 20.7], [0.16, 6.01, 20.76], [-3.77, 2.1, 19.36], [-1.02, 1.72, 31.14], [-3.36, 8.71, 31.14], [-4.54, 4.42, 31.1], [0.96, 3.64, 30.05], [-5.71, 4.04, 28.58], [-3.36, 4.82, 28.58], [-1.4, 2.86, 28.57], [0.96, 3.64, 27.32], [-1.01, 1.69, 25.97], [-3.35, 8.74, 25.97], [-4.54, 4.43, 25.98], [0.96, 3.65, 24.67], [-5.7, 4.03, 23.33], [-3.37, 4.81, 23.34], [-1.4, 2.86, 23.33], [0.95, 3.65, 22.05], [-1.01, 1.7, 20.67], [-3.36, 8.72, 20.64], [-4.55, 4.42, 20.78], [0.92, 3.6, 19.42]], "relaxed_positions_A": [[-3.14, 3.14, 7.26], [-1.57, 4.71, 8.67], [-3.14, 3.14, 10.32], [-1.57, 4.71, 11.87], [-3.04, 3.15, 13.43], [-1.43, 4.23, 15.27], [-3.5, 2.92, 16.54], [-1.42, 2.8, 18.08], [-3.14, 6.28, 7.26], [-1.57, 7.85, 8.67], [-3.14, 6.28, 10.32], [-1.57, 7.85, 11.87], [-3.19, 6.24, 13.29], [-1.64, 7.91, 14.71], [-2.93, 6.1, 16.1], [-1.05, 5.56, 18.39], [3.14, 6.28, 7.26], [-4.71, 4.71, 8.67], [-6.28, 3.14, 10.32], [-4.71, 4.71, 11.87], [-0.05, 0.1, 13.36], [-4.77, 4.57, 14.96], [-5.74, 3.97, 18.13], [-3.37, 4.81, 18.41], [-0.0, 3.14, 7.26], [1.57, 4.71, 8.67], [0.0, 3.14, 10.32], [1.57, 4.71, 11.87], [0.02, 3.13, 13.42], [1.74, 4.88, 14.93], [0.63, 3.32, 16.63], [-3.06, 7.64, 18.06], [-0.0, 6.28, 7.26], [-1.57, 1.57, 8.67], [0.0, 6.28, 10.32], [-1.57, 1.57, 11.87], [-0.0, 6.26, 13.35], [-1.18, 1.55, 15.45], [-0.03, 6.35, 16.18], [1.28, 6.36, 18.41], [-2.58, 6.42, 31.13], [-1.77, 3.99, 31.13], [0.18, 5.98, 31.09], [-3.74, 2.06, 30.04], [-0.99, 5.59, 28.56], [1.36, 6.38, 28.57], [-2.95, 7.56, 28.55], [-3.74, 2.06, 27.31], [-2.57, 6.38, 25.96], [-1.77, 4.02, 25.96], [0.19, 5.98, 25.96], [-3.74, 2.06, 24.64], [-1.0, 5.59, 23.32], [1.35, 6.38, 23.28], [-2.95, 7.56, 23.29], [-3.74, 2.05, 22.0], [-2.59, 6.41, 20.62], [-1.78, 3.97, 20.63], [0.17, 5.97, 20.82], [-3.78, 2.05, 19.29], [-1.01, 1.71, 31.13], [-3.34, 8.7, 31.13], [-4.53, 4.41, 31.09], [0.97, 3.63, 30.04], [-5.7, 4.02, 28.56], [-3.35, 4.81, 28.57], [-1.38, 2.85, 28.55], [0.97, 3.63, 27.31], [-1.0, 1.68, 25.96], [-3.34, 8.73, 25.96], [-4.52, 4.41, 25.96], [0.98, 3.63, 24.64], [-5.7, 4.02, 23.32], [-3.35, 4.8, 23.29], [-1.39, 2.84, 23.32], [0.97, 3.63, 22.03], [-1.0, 1.69, 20.63], [-3.33, 8.7, 20.56], [-4.53, 4.4, 20.8], [0.92, 3.6, 19.38]], "largest_force_eV_per_A": 0.072}, "notes_on_the_results": {"warnings": ["The joined cell has rearranged, moving an atom of Zn in AuZn by 2.4 Å, and another search could end elsewhere.", "The crystals have begun to react or mix, and the values include that. These atoms have lost at least half of their shortest bonds to their own crystal, and are bonded to the other: 1 Zn of AuZn (from Au to Pt).", "In the joined cell, through much of the slab of AuZn, some distances between neighbours have changed by about 0.4 Å beyond any strain, so it may no longer have the structure that is named."]}, "run_times": ["structure search with the learned potential PET-MAD and D3 (80 atoms): 183 s on 16 vCPUs (Intel Xeon).", "r²SCAN+rVV10 relaxation of a slab in our DFT code, 7 runs (40 to 80 atoms): 41 to 347 s each on 16 vCPUs (AMD EPYC, Intel Xeon).", "r²SCAN+rVV10 single point of a slab in our DFT code, 7 runs (40 to 80 atoms): 48 to 353 s each on 16 vCPUs (AMD EPYC, Intel Xeon)."]}